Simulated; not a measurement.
{"formula": "Eu2TmTaO6", "space_group": "C2/m", "property": "effective masses", "method": {"name": "r²SCAN without spin–orbit coupling or phonons, as the bare bands' conductivity masses, averaged over each edge's carriers at 300 K", "program": "Our DFT code and BoltzTraP2 26.3.1", "known_error": "We have no test on magnets or on bands as narrow as its holes', whose masses depend strongly on the functional, and whose real carriers often hop as small polarons."}, "notes": ["A carrier's mass is the harmonic mean over directions.", "The distance to the next band is the least at one k-point, among the states within 0.1 eV of the edge.", "A density-of-states mass is that of one band with both spins which would hold as many carriers.", "Spin–orbit coupling on its heavy atoms can change the masses markedly.", "Real 4f levels, which are left out, can lie within the gap, and then take the place of a band edge.", "The moments are held in their order, which a real crystal may have lost at 300 K. Another order, even of nearly the same energy, can halve or double a heavy mass.", "Values are capped at 50 mₑ. A heavier mass is only rough, and the interpolation's noise can make it far too light.", "r²SCAN puts europium's filled 4f states too high, so the holes here may be theirs where a real crystal's aren't.", "The remaining notes are on the crystal's structure and ground state.", "Tm is calculated as trivalent, with its 4f electrons held in the core, so their moment and levels are left out. Its PAW file is pslibrary's, regenerated with an added f projector that was set by agreement with VASP.", "r²SCAN can make the volume of a compound of divalent Eu 5% too small. Tm's empty 4f level may really lie below the conduction band, and narrow the gap.", "r²SCAN puts europium's filled 4f states too high, so the real gap may be much wider than r²SCAN's.", "r²SCAN can choose the wrong magnetic order, or give one to a crystal that really has none."], "caution": "Some of these results are doubtful; see the notes after them.", "structure": {"cell": {"a": 9.942, "b": 5.784, "c": 5.821, "beta": 125.06}, "sites": [["Eu", "4i", 0.2482, 0, 0.7328], ["Tm", "2a", 0, 0, 0], ["Ta", "2d", 0, 0.5, 0.5], ["O", "4i", 0.2642, 0, 0.1721], ["O", "8j", 0.0518, 0.2592, 0.3159]], "relaxed_in": "r²SCAN", "starting_structure": "a calculated one from the Alexandria database"}, "values": {"electron_mass_mₑ": 0.61, "electron_masses_by_direction_mₑ": {"along b": 0.45, "at 6° from c": 0.55, "at 6° from the normal to the bc plane": 1.1}, "electron_density_of_states_mass_mₑ": 0.39, "effective_density_of_conduction_states_at_300_K_per_cm3": 6.1e+18, "conduction_bottom_at": "Γ", "distance_to_the_next_conduction_band_of_its_spin_eV": 0.29, "distance_to_the_conduction_bottom_of_the_other_spin_eV": 0.23, "hole_mass_mₑ": "over 50", "hole_masses_by_direction_mₑ": {"along c": 38, "normal to the bc plane": "over 50", "along b": "over 50"}, "hole_density_of_states_mass_mₑ": 38, "effective_density_of_valence_states_at_300_K_per_cm3": 5.8e+21, "valence_top_at": "Γ", "distance_to_the_next_valence_band_of_its_spin_eV": 0.0, "distance_to_the_valence_top_of_the_other_spin_eV": "over 3"}, "ground_state": {"method": "r²SCAN", "program": "our DFT code", "energy_above_hull_meV_per_atom": 10, "magnetic_order_without_the_4f_moments_of_Tm": "ferromagnetic", "kind_of_order_is_decided_in_this_method": false}, "notes_on_the_results": {"notes": ["Holes, whose edge lies at Γ: 37.6 mₑ along c, 77 normal to the bc plane and 86 along b, with a harmonic mean of 58. Their density-of-states mass, that of one band with both spins which would hold as many carriers as all their valleys do, is 37.5 mₑ. At the edge's own wavevector, the next band of its spin lies 0.01 eV lower. Among the states within 0.1 eV of the edge, that vertical distance falls to zero. The other spin's edge lies about 4.00 eV lower.", "The gap of these bands, 0.24 eV, is well under HSE06's, 1.95, so their edges may be other states than the real ones, or have other shapes.", "A check of the slopes at some points suggests that the interpolation makes the holes about 10% too heavy.", "The remaining notes are on the crystal's structure and ground state.", "The crystal lies 10 meV per atom above another structure of this formula, one built by analogy with a form of Sr₂TmTaO₆, in space group P2_1/c.", "Going by its formulas, the lowest mixture of competing phases holds more trivalent Eu than the crystal does. r²SCAN binds that ion too weakly, and so puts the crystal too low against that mixture.", "The magnetic order is undecided, since the lowest states are too close to rank with confidence.", "The gap depends on the order: in r²SCAN and on the same k-points, another state, with opposed spins and no net moment, has a gap that is 0.12 eV wider.", "A further run in VASP shows that spin–orbit coupling may open, close or invert a gap in the ground state."]}, "run_times": {"this_property": ["Our DFT code, r²SCAN single point with band energies, 5 runs (10 atoms, 384 k-points, spin-polarised): from 12 s (bands at 320 k-points) to 2.0 min (bands at 233 k-points) on 16 vCPUs, summing to 3.4 min.", "BoltzTraP2, band interpolation and Boltzmann transport (10 atoms, 17 bands, 474 irreducible k-points): 12 s on 4 vCPUs (AMD EPYC).", "Together these used 54 vCPU-minutes."]}}